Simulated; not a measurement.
{"formula": "PbSeCl", "space_group": "C2/m", "property": "refractive index and optical absorption", "method": {"name": "r²SCAN+rVV10 by independent particles, moved to HSE06's gap, without excitons, local fields, phonons or spin–orbit coupling", "program": "dft", "known_error": "In our tests on 54 crystals with direct gaps over 1.2 eV, it missed the refractive index measured below the gap by 3% on average, while Abbe numbers were about a quarter too high, and absorption near the edge was often only half the measured."}, "notes": ["Local fields, which are strong in a molecule or a molecular ion, would lower the index most along its bonds, and can halve the birefringence. If p, d or f levels of Pb form a band edge, spin–orbit coupling mixes them, which can brighten a weak or forbidden transition, though not one that parity forbids, and can shrink the spread between polarisations.", "The onsets share the error of HSE06's gap. In our tests on ten halides of Tl or Pb, HSE06 without spin–orbit coupling missed the measured gap by 0.3 eV on average, either way.", "In our tests on five halides of Tl or Pb, HSE06's gap with the coupling was 0.4 to 1.0 eV narrower than the measured one.", "Coordinates of k are in the reciprocal axes of the conventional cell.", "The remaining notes are on the crystal's structure and ground state.", "Without spin–orbit coupling, the gap in r²SCAN+rVV10 of a compound of Pb, Bi or Po can be far wider than the real one, as it is in PbTe and Bi₂Te₃.", "With spin–orbit coupling a gap in r²SCAN+rVV10 is usually too narrow, so it needn't be nearer the real one than the gap without."], "caution": "Some of these results are doubtful; see the notes after them.", "values": {"refractive_index_at_long_wavelengths": 2.6, "electronic_permittivity": 6.74, "refractive_index_at_589_nm": 2.97, "refractive_index_at_589_nm_by_polarisation": {"nearly perpendicular to the ab plane": 2.73, "along b": 3.03, "at 8° from a": 3.14}, "birefringence_at_long_wavelengths": 0.249, "birefringence_at_589_nm": 0.405, "abbe_number": null, "onset_of_direct_absorption_at_1_per_μm_eV": 1.78, "onset_above_band_gap_eV": 0.06, "onset_of_direct_absorption_at_10_per_μm_eV": 2.45, "direct_absorption_at_589_nm_per_μm": 4.5, "efficiency_of_an_ideal_solar_cell_0.5_μm_thick_by_direct_absorption_percent": 25.6}, "structure": {"cell": {"a": 9.793, "b": 4.428, "c": 8.201, "beta": 95.5}, "sites": [["Pb", "4i", 0.1689, 0, 0.2351], ["Se", "4i", 0.3863, 0, 0.5326], ["Cl", "4i", 0.1335, 0, 0.8476]], "relaxed_in": "r²SCAN+rVV10", "starting_structure": "a calculated one from the Alexandria database"}, "ground_state": {"method": "r²SCAN+rVV10", "program": "dft", "energy_above_hull_meV_per_atom": 57, "magnetic_order": "none"}, "notes_on_the_results": {"notes": ["Every transition is moved up by 0.44 eV, which makes the least direct gap 1.76 eV, as in HSE06. The band gap in HSE06 is 1.72 eV, and without phonons nothing is absorbed between the two.", "The transition across r²SCAN+rVV10's least direct gap, at the zone-boundary point k = (1, 0, −0.5), is weak: its Kane energy 2|p|²/m is 0.67 eV, as a mean over polarisations. The first transition at that point whose mean Kane energy is 1 eV or more lies 1.98 eV higher.", "Some polarisation reaches 1 per μm at 1.76 eV, and at 2.19 eV all of them do, a spread of 0.43 eV. The first polarisation lies at 41° from a and the last at 30° from c, 85° apart.", "Up to 9 eV, the mean ε₂, smoothed by 0.1 eV, has peaks of 3.4 at 2.9 eV and 13 at 5.0 eV.", "Light of 589 nm lies above the direct gap, so the index there is the real part of a complex one, which we haven't tested and which can change fast with the wavelength. The mean index rises by 0.0278 from 656 to 486 nm, for an Abbe number of 71.1, which doesn't count, since the crystal absorbs at or near those wavelengths.", "Sunlight (AM1.5G) offers 21.8 mA/cm² above the band gap of 1.72 eV, of which a film 500 nm thick on a mirror, with no reflection at its front, absorbs 19.6. With only the radiative loss of a perfect absorber with that gap, a film's efficiency would be 25.6%.", "Spin–orbit coupling, which is left out, narrows the least direct gap by 0.29 eV, and may move the onsets by as much. The absorption at 589 nm could then be much stronger."]}, "run_times": {"this_property": ["HSE06 single point with band energies (6 atoms, 98 k-points, bands at 4 k-points): 24 s on 16 vCPUs (Intel Xeon).", "r²SCAN+rVV10 single point with independent-particle optics (6 atoms, 108 k-points, 69 bands, k·p interpolation between the k-points): 49 s on 4 vCPUs (Intel Xeon).", "r²SCAN+rVV10 single point with independent-particle optics (6 atoms, 108 k-points, 1 k-point for the optics, 11 empty bands): 23 s on 4 vCPUs (Intel Xeon).", "Together these used 11 vCPU-minutes."]}}